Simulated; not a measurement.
{"formula": "Ni3P", "space_group": "I-4", "property": "an error bar on a formation energy", "method": {"name": "BEEF-vdW's ensemble, starting from the crystal as relaxed in r²SCAN", "program": "VASP 6.6.1", "settings": {"compare": "elements"}, "run_in": "BEEF-vdW", "as_run": ["Energies in BEEF-vdW, by VASP. Each spread is one standard deviation over its ensemble of functionals, with the structures and densities held.", "The crystal was relaxed again in BEEF-vdW, without spin, as its ground state had no moments, and its volume grew by 4.7%."], "by_quantity": ["formation energy: BEEF-vdW, with its ensemble's spread"], "in_general": "The crystal, its elements and competing phases are relaxed in BEEF-vdW, a trained functional with an ensemble of variants (Wellendorff et al., 2012). Of our 124 nonmagnetic compounds, 65% had a measured enthalpy within one spread. BEEF-vdW's formation enthalpies were 0.18 eV per atom too shallow for insulators, 0.12 for carbides, nitrides and borides, and about right for intermetallics. The spread misses errors that all variants share, as in NiO. VASP gives the energies, their parts, forces and stresses, and ASE makes the ensemble's members from the parts. Our own scripts step the structures to their minima, take differences between phases, and work out the members' spread and shares."}, "notes": ["Energies in BEEF-vdW, by VASP. Each spread is one standard deviation over its ensemble of functionals, with the structures and densities held.", "It wasn't set against any competing phase."], "values": {"formation_energy_in_BEEF-vdW_in_eV_per_atom": -0.412, "spread_of_the_formation_energy_over_BEEF-vdW's_ensemble_in_eV_per_atom": 0.112}, "structure": {"cell": {"a": 8.867, "c": 4.328}, "sites": [["Ni", "8g", 0.0328, 0.1344, 0.2264], ["Ni", "8g", 0.0767, 0.6118, 0.0083], ["Ni", "8g", 0.1674, 0.7204, 0.495], ["P", "8g", 0.0488, 0.215, 0.7308]], "relaxed_in": "r²SCAN", "starting_structure": "a measured one from the Crystallography Open Database"}, "notes_on_the_results": {"notes": ["The crystal was relaxed again in BEEF-vdW, without spin, as its ground state had no moments, and its volume grew by 4.7%.", "Formation energy: −0.412 eV per atom, with a spread of 0.112, from ferromagnetic fcc Ni (space group Fm-3m) and black P (space group Cmce; measured enthalpies start from red P or else from white P, which lies higher)."], "on_the_method": {"uncertainty_of_the_calculation": {"formation energy": "0.11 eV per atom"}}}, "run_times": {"this_calculation": ["VASP, BEEF-vdW single point, 2 runs (16 atoms): 28 s (24 k-points, light settings) and 4.2 min (320 k-points) on 32 vCPUs (AMD EPYC).", "The learned potential PET-OMat, finite-difference Hessian to precondition DFT's relaxation (16 atoms): 10 s on 4 vCPUs (AMD EPYC).", "VASP, BEEF-vdW relaxation (16 atoms, 160 k-points, 4 steps): 6.3 min on 32 vCPUs (Intel Xeon).", "VASP, BEEF-vdW single point with its error ensemble (16 atoms, 320 k-points): 4.0 min on 32 vCPUs (AMD EPYC).", "VASP, BEEF-vdW single point with its error ensemble, 2 runs: 27 s (4 atoms, 216 k-points) and 40 s (1 atom, 21×21×21 k-mesh, spin-polarised) on 16 vCPUs (AMD EPYC).", "Together these used 8.3 vCPU-hours."]}}